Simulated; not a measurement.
{"formula": "BaCaTe4", "space_group": "P4/nbm", "property": "band gap", "method": {"name": "HSE06, without phonons or spin–orbit coupling, but for the values that name the coupling", "program": "dft"}, "notes": ["HSE06's band edges were sought on its k-mesh, at points where the ground state's bands lie at or near their edges, and where its own levels pointed to a narrower gap. So a place that symmetry doesn't fix is usually taken from those bands, and is only rough.", "The change that spin–orbit coupling makes to the gap is from HSE06 made self-consistent with it.", "In our tests on 16 gaps under 4 eV, HSE06 with the coupling was 0.2 eV narrower than measured on average, and it can be 1 eV narrower in an ionic crystal.", "Coordinates of k are in the reciprocal axes of the conventional cell."], "values": {"band_gap_eV": 0.85, "gap_type": "indirect", "valence_top_at": "Γ", "conduction_bottom_at": "near k = (0.29, 0.25, 0.04)", "least_direct_gap_eV": 1.55, "least_direct_gap_at": "Γ", "band_gap_with_spin_orbit_eV": 0.79, "least_direct_gap_with_spin_orbit_eV": 1.48}, "structure": {"origin_choice": 2, "cell": {"a": 7.005, "c": 8.461}, "sites": [["Ba", "2a", 0.25, 0.25, 0], ["Ca", "2b", 0.25, 0.25, 0.5], ["Te", "8m", 0.1091, 0.8909, 0.2734]], "relaxed_in": "r²SCAN+rVV10", "starting_structure": "a calculated one from the Alexandria database"}, "ground_state": {"method": "r²SCAN+rVV10", "program": "dft", "energy_above_hull_meV_per_atom": 34, "band_gap_eV": 0.49, "band_gap_with_spin_orbit_eV": 0.44, "magnetic_order": "none"}, "notes_on_the_results": {"on_the_method": {"known_error": "In our tests on 27 semiconductors to which it gave under 1 eV, HSE06 missed the measured gap by 0.2 eV on average."}}, "run_times": {"this_property": ["HSE06 single point with band energies, 2 runs (12 atoms, bands at 1 k-point): 24 s (8 k-points) and 62 s (32 k-points) on 16 vCPUs (Intel Xeon).", "HSE06+SOC single point with band energies (12 atoms, 8 k-points, bands at 1 k-point): 50 s on 32 vCPUs (AMD EPYC).", "Together these used 50 vCPU-minutes."]}}